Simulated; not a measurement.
{"formula": "Mn3Sn", "space_group": "P6_3/mmc", "property": "the elastic constants, and the bulk, shear and Young's moduli", "method": {"name": "small strains, starting from the crystal as relaxed in MS2", "program": "VASP 6.6.1", "run_in": "MS2", "as_run": ["VASP strained the relaxed crystal, in MS2."], "in_general": "The cell is strained slightly along each independent direction, its atoms are relaxed, and the elastic constants are read from the stresses, in the ground state's own method and magnetic order. The moduli are Hill's means for a dense polycrystal at 0 K. They say how a perfect crystal gives at first, and nothing of when it yields or breaks. Our DFT code, VASP or ABINIT gives the forces and stresses, and our own scripts fit the constants to them. Outside our DFT code they also relax the atoms, and they correct VASP's stress for its cutoff.", "caveats": ["Real crystals have a little extra Mn on the Sn sites. This is the ideal Mn₃Sn."]}, "notes": ["VASP strained the relaxed crystal, in MS2."], "values": {"bulk_modulus_in_GPa": null, "shear_modulus_in_GPa": null, "Young's_modulus_in_GPa": null}, "structure": {"cell": {"a": 5.566, "c": 4.527}, "sites": [["Mn", "6h", 0.8364, 0.6728, 0.25], ["Sn", "2c", "1/3", "2/3", 0.25]], "relaxed_in": "MS2", "starting_structure": "a measured one from the Crystallography Open Database"}, "notes_on_the_results": {"notes": ["Stiffness: no result. A strained cell's calculation didn't finish."]}, "run_times": {"this_calculation": ["VASP, check of an input that wasn't run, unfinished, 5 runs: 1 to 2 s each on 16 vCPUs, summing to 9 s.", "VASP, check of an input that wasn't run, unfinished, 2 runs: 2 s each on 4 vCPUs (AMD EPYC).", "VASP, MS2 single point, with its SCF unconverged, 4 runs (16 atoms, spin-polarised): from 4.7 h (126 k-points, light settings) to 9.1 h (210 k-points) on 16 vCPUs (AMD EPYC), summing to 23 h.", "VASP, MS2 single point, with its SCF unconverged, 3 runs (8 atoms, 252 k-points, spin-polarised, light settings): 4.7 to 5.3 h each on 4 vCPUs, summing to 15 h.", "VASP, MS2 relaxation, 2 runs (spin-polarised): 3.1 h (8 atoms, 490 k-points, 3 steps) and 7.3 h (16 atoms, 80 k-points, 10 steps) on 16 vCPUs (Intel Xeon).", "The learned potential PET-OMat, finite-difference Hessian to precondition DFT's relaxation, 2 runs (8 atoms): 11 to 13 s each on 4 vCPUs.", "VASP, MS2 single point, 6 runs (8 atoms, spin-polarised, light settings): from 2.1 h to 4.4 h (both of those: 252 k-points) on 4 vCPUs, summing to 17 h.", "VASP, MS2 single point, 3 runs (16 atoms, spin-polarised, light settings): from 1.7 h to 4.0 h (both of those: 126 k-points) on 16 vCPUs (AMD EPYC), summing to 9.4 h.", "VASP, MS2 relaxation in a fixed cell for the elastic constants, unfinished (8 atoms, 2,704 k-points, spin-polarised): 5.0 h on 32 vCPUs (AMD EPYC).", "Together these used 979 vCPU-hours."]}}